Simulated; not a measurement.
{"series": "Ions by the loss of F from SiFBrₙI, in the gas", "what_changes": "the number of Br ligands, n", "about": "These values are gathered from the members' own records, and the series may have further members that aren't given here. A pair of members is compared in the methods that have both. The methods disagree on it if two put it in opposite orders, each by more than any stated margin, and it's otherwise too close to tell if one is within that margin. Signs are counted likewise. A percentage is null where the mean size is within the margin. Agreement between methods doesn't show that they're right.", "quantities": [{"quantity": "the threshold at 0 K of dissociative attachment, with the electron on what is lost, in eV", "methods_and_checks": ["A threshold is the least energy that an electron has to bring for the parts at rest, with no barrier or resonance calculated, and a negative one means that the step gives out energy. Single points in PySCF, in a triple-zeta basis with diffuse functions (quadruple zeta for CCSD(T)), on ωB97X-D3(BJ) structures, with a shared spin–orbit shift and, unless the value is vertical, zero-point energy. A member may never have been made. Each ion has the lowest form that any start reached. Other isomers weren't searched for, and may lie lower. Thresholds of attachment aren't checked against measurements."], "members": [{"member": "e⁻ + SiFI → SiI + F⁻", "ωB97M-V": 2.88, "PBE0-D3(BJ)": 2.71, "r²SCAN-D4": 2.76, "B2GP-PLYP-D3(BJ)": 2.72, "CCSD(T)": 2.77}, {"member": "e⁻ + SiFBrI → SiBrI + F⁻", "ωB97M-V": 1.22, "PBE0-D3(BJ)": 1.44, "r²SCAN-D4": 1.61, "B2GP-PLYP-D3(BJ)": 1.32, "CCSD(T)": 1.32}, {"member": "e⁻ + SiFBr2I → SiBr2I + F⁻", "ωB97M-V": 3.01, "PBE0-D3(BJ)": 2.81, "r²SCAN-D4": 2.85, "B2GP-PLYP-D3(BJ)": 2.87, "CCSD(T)": 3.01}], "agreement": {"margin": 0.05, "all methods": {"on_each_member's_sign": {"agree": 3, "disagree": 0}, "on_each_pair's_order": {"agree": 3, "disagree": 0}}, "PBE0-D3(BJ) against ωB97M-V": {"on_each_member's_sign": {"agree": 3, "disagree": 0}, "on_each_pair's_order": {"agree": 3, "disagree": 0}, "mean_difference": -0.05, "mean_absolute_difference_as_percent_of_the_mean_size": 8.3, "mean_absolute_difference_in_changes_between_members_as_percent_of_their_mean_size": 23.5}, "r²SCAN-D4 against ωB97M-V": {"on_each_member's_sign": {"agree": 3, "disagree": 0}, "on_each_pair's_order": {"agree": 3, "disagree": 0}, "mean_difference": 0.0367, "mean_absolute_difference_as_percent_of_the_mean_size": 9.4, "mean_absolute_difference_in_changes_between_members_as_percent_of_their_mean_size": 30.7}, "B2GP-PLYP-D3(BJ) against ωB97M-V": {"on_each_member's_sign": {"agree": 3, "disagree": 0}, "on_each_pair's_order": {"agree": 3, "disagree": 0}, "mean_difference": -0.0667, "mean_absolute_difference_as_percent_of_the_mean_size": 5.6, "mean_absolute_difference_in_changes_between_members_as_percent_of_their_mean_size": 14.5}, "CCSD(T) against ωB97M-V": {"on_each_member's_sign": {"agree": 3, "disagree": 0}, "on_each_pair's_order": {"agree": 3, "disagree": 0}, "mean_difference": -0.00333, "mean_absolute_difference_as_percent_of_the_mean_size": 3.0, "mean_absolute_difference_in_changes_between_members_as_percent_of_their_mean_size": 11.7}}}, {"quantity": "the threshold at 0 K of dissociative ionisation, in eV", "methods_and_checks": ["A threshold is the least energy that an electron has to bring for the parts at rest, with no barrier or resonance calculated, and a negative one means that the step gives out energy. Single points in PySCF, in a triple-zeta basis with diffuse functions (quadruple zeta for CCSD(T)), on ωB97X-D3(BJ) structures, with a shared spin–orbit shift and, unless the value is vertical, zero-point energy. A member may never have been made. Each ion has the lowest form that any start reached. Other isomers weren't searched for, and may lie lower. The check that follows covers only the members that are marked as within it. On 16 measured thresholds of dissociative ionisation (of halomethanes, three hydrides and three carbonyls), ωB97M-V is off by a mean of 0.25 eV (2.1%), which passes the limit of 3% that was set beforehand, as do its trends."], "members": [{"member": "e⁻ + SiFI → SiI⁺ + F + 2 e⁻", "ωB97M-V": 13.3, "PBE0-D3(BJ)": 13.26, "r²SCAN-D4": 13.4, "B2GP-PLYP-D3(BJ)": 13.23, "CCSD(T)": 13.3}, {"member": "e⁻ + SiFBrI → SiBrI⁺ + F + 2 e⁻", "ωB97M-V": 13.55, "PBE0-D3(BJ)": 13.48, "r²SCAN-D4": 13.6, "B2GP-PLYP-D3(BJ)": 13.52, "CCSD(T)": 13.61}, {"member": "e⁻ + SiFBr2I → SiBr2I⁺ + F + 2 e⁻", "ωB97M-V": 13.76, "PBE0-D3(BJ)": 13.57, "r²SCAN-D4": 13.7, "B2GP-PLYP-D3(BJ)": 13.64, "CCSD(T)": 13.79}], "agreement": {"margin": 0.05, "all methods": {"on_each_member's_sign": {"agree": 3, "disagree": 0}, "on_each_pair's_order": {"agree": 3, "disagree": 0}}, "PBE0-D3(BJ) against ωB97M-V": {"on_each_member's_sign": {"agree": 3, "disagree": 0}, "on_each_pair's_order": {"agree": 3, "disagree": 0}, "mean_difference": -0.1, "mean_absolute_difference_as_percent_of_the_mean_size": 0.7, "mean_absolute_difference_in_changes_between_members_as_percent_of_their_mean_size": 32.6}, "r²SCAN-D4 against ωB97M-V": {"on_each_member's_sign": {"agree": 3, "disagree": 0}, "on_each_pair's_order": {"agree": 3, "disagree": 0}, "mean_difference": 0.03, "mean_absolute_difference_as_percent_of_the_mean_size": 0.5, "mean_absolute_difference_in_changes_between_members_as_percent_of_their_mean_size": 34.8}, "B2GP-PLYP-D3(BJ) against ωB97M-V": {"on_each_member's_sign": {"agree": 3, "disagree": 0}, "on_each_pair's_order": {"agree": 3, "disagree": 0}, "mean_difference": -0.0733, "mean_absolute_difference_as_percent_of_the_mean_size": 0.5, "mean_absolute_difference_in_changes_between_members_as_percent_of_their_mean_size": 19.6}, "CCSD(T) against ωB97M-V": {"on_each_member's_sign": {"agree": 3, "disagree": 0}, "on_each_pair's_order": {"agree": 3, "disagree": 0}, "mean_difference": 0.03, "mean_absolute_difference_as_percent_of_the_mean_size": 0.2, "mean_absolute_difference_in_changes_between_members_as_percent_of_their_mean_size": 13.0}}}, {"quantity": "the threshold at 0 K of dissociative attachment, with the electron on what remains, in eV", "methods_and_checks": ["A threshold is the least energy that an electron has to bring for the parts at rest, with no barrier or resonance calculated, and a negative one means that the step gives out energy. Single points in PySCF, in a triple-zeta basis with diffuse functions (quadruple zeta for CCSD(T)), on ωB97X-D3(BJ) structures, with a shared spin–orbit shift and, unless the value is vertical, zero-point energy. A member may never have been made. Each ion has the lowest form that any start reached. Other isomers weren't searched for, and may lie lower. Thresholds of attachment aren't checked against measurements."], "members": [{"member": "e⁻ + SiFI → SiI⁻ + F", "ωB97M-V": 4.8, "PBE0-D3(BJ)": 4.36, "r²SCAN-D4": 4.42, "B2GP-PLYP-D3(BJ)": 4.63, "CCSD(T)": 4.6}, {"member": "e⁻ + SiFBrI → SiBrI⁻ + F", "ωB97M-V": 3.02, "PBE0-D3(BJ)": 2.95, "r²SCAN-D4": 3.14, "B2GP-PLYP-D3(BJ)": 3.08, "CCSD(T)": 3.04}, {"member": "e⁻ + SiFBr2I → SiBr2I⁻ + F", "ωB97M-V": 3.08, "PBE0-D3(BJ)": 2.99, "r²SCAN-D4": 3.18, "B2GP-PLYP-D3(BJ)": 3.13, "CCSD(T)": 3.18}], "agreement": {"margin": 0.05, "all methods": {"on_each_member's_sign": {"agree": 3, "disagree": 0}, "on_each_pair's_order": {"agree": 2, "disagree": 0, "too_close_to_tell": 1}}, "PBE0-D3(BJ) against ωB97M-V": {"on_each_member's_sign": {"agree": 3, "disagree": 0}, "on_each_pair's_order": {"agree": 2, "disagree": 0, "too_close_to_tell": 1}, "mean_difference": -0.2, "mean_absolute_difference_as_percent_of_the_mean_size": 5.5, "mean_absolute_difference_in_changes_between_members_as_percent_of_their_mean_size": 20.8}, "r²SCAN-D4 against ωB97M-V": {"on_each_member's_sign": {"agree": 3, "disagree": 0}, "on_each_pair's_order": {"agree": 2, "disagree": 0, "too_close_to_tell": 1}, "mean_difference": -0.0533, "mean_absolute_difference_as_percent_of_the_mean_size": 5.5, "mean_absolute_difference_in_changes_between_members_as_percent_of_their_mean_size": 28.1}, "B2GP-PLYP-D3(BJ) against ωB97M-V": {"on_each_member's_sign": {"agree": 3, "disagree": 0}, "on_each_pair's_order": {"agree": 2, "disagree": 0, "too_close_to_tell": 1}, "mean_difference": -0.02, "mean_absolute_difference_as_percent_of_the_mean_size": 2.6, "mean_absolute_difference_in_changes_between_members_as_percent_of_their_mean_size": 12.9}, "CCSD(T) against ωB97M-V": {"on_each_member's_sign": {"agree": 3, "disagree": 0}, "on_each_pair's_order": {"agree": 3, "disagree": 0}, "mean_difference": -0.0267, "mean_absolute_difference_as_percent_of_the_mean_size": 2.9, "mean_absolute_difference_in_changes_between_members_as_percent_of_their_mean_size": 16.9}}}]}